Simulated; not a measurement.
{"formula": "YZrSn", "space_group": "P4/nmm", "property": "Mössbauer parameters", "of": {"nucleus": "119Sn"}, "method": {"name": "r²SCAN", "program": "dft", "known_error": "In our tests its isomer shifts missed 27 measured ones by 0.12 mm/s on average, and its splittings were typically a quarter off, and too large for tin(II)."}, "notes": ["The parameters are for atoms at rest. Velocities are for the γ ray of 23.87 keV. The splitting has the sign of eQVzz, for the excited level's tabulated quadrupole moment Q of −132 mb (Stone, IAEA, INDC(NDS)-0833, 2021).", "The hyperfine field rests on the calculated magnetic order, leaves out its orbital and dipolar parts, and isn't given as a value. At Sb in Pd₂MnSb it was 15% too large (Phys. Rev. C 13, OSTI 7362589).", "The isomer shift is against CaSnO₃ or SnO₂, from the density at the nucleus by a straight line that is fitted to the measured shifts of 27 sites. How well it ranks similar crystals hasn't been tested.", "Spin–orbit coupling is left out, which can move the gradients at and beside Sn. In our tests it moved some heavy elements' by next to nothing, and Bi's in Bi₂Se₃ by over half."], "caution": "Some of these results are doubtful; see the notes after them.", "values": {"sites": {"Sn": {"isomer_shift_mm_per_s": 1.69, "quadrupole_splitting_mm_per_s": 0.04, "Vzz_1e21_V_per_m2": -0.53, "asymmetry": 0, "Vzz_axis": "along c (towards a neighbouring Y)", "contact_hyperfine_field_T": null}}}, "structure": {"origin_choice": 2, "cell": {"a": 4.377, "c": 8.235}, "sites": [["Y", "2c", 0.25, 0.25, 0.3399], ["Zr", "2a", 0.75, 0.25, 0], ["Sn", "2c", 0.25, 0.25, 0.7337]], "relaxed_in": "r²SCAN", "starting_structure": "a calculated one from the Alexandria database"}, "ground_state": {"method": "r²SCAN", "program": "dft", "energy_above_hull_meV_per_atom": 0, "magnetic_order": "ferromagnetic", "kind_of_order_is_decided_in_this_method": false}, "notes_on_the_results": {"notes": ["The run for the nuclei lost most of the crystal's weak moments, so its values aren't those of the magnetic state.", "At Sn the calculation gives a contact hyperfine field of zero.", "By Löwdin's projections, Sn's valence shell holds 1.35 s and 3.39 p electrons, of which the p orbital along the axis of Vzz holds 1.17 electrons, and the two across it 1.11 each on average. These counts move charge from anions to cations, so they compare only between sites with like neighbours, and to about 0.03 electron. In our tests an imbalance of under 0.2 electron followed the gradient poorly. In a few test crystals an s electron was worth about +3.6 mm/s of shift, and a p electron −0.4.", "The remaining notes are on the crystal's structure and ground state.", "The magnetic order is undecided, since the lowest states are too close to rank with confidence. DFT often gives a metal weak moments that the real one lacks, so this one's may not be real."]}, "run_times": {"this_property": ["r²SCAN single point with electric field gradients, 2 runs (6 atoms, spin-polarised): 25 s (1,152 k-points) and 65 s (2,366 k-points) on 16 vCPUs (AMD EPYC).", "r²SCAN single point (6 atoms, 512 k-points, spin-polarised): 36 s on 4 vCPUs (AMD EPYC).", "Together these used 26 vCPU-minutes."]}}